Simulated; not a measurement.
{"formula": "Zr6CS3", "space_group": "P2_1/c", "property": "electric field gradients and quadrupole couplings", "method": {"name": "r²SCAN", "program": "dft", "known_error": "In our tests on 74 crystals, 83 quadrupole couplings of various elements lay typically 10% from the measured ones, and within 25% four times in five, though small ones can be far off."}, "notes": ["The gradients are for atoms at rest. Vzz is the tensor's principal value of largest size. A coupling is the size of eQVzz/h, for the isotope's tabulated quadrupole moment Q (Stone, IAEA, INDC(NDS)-0833, 2021). A site's number counts its element's sites in the structure's order."], "caution": "Some of these results are doubtful; see the notes after them.", "values": {"sites": {"Zr1": {"Vzz_1e21_V_per_m2": 10.3, "asymmetry": 0.71, "isotope": "91Zr", "quadrupole_coupling_size_MHz": 44.0, "highest_NQR_line_MHz": 12.2}, "Zr2": {"Vzz_1e21_V_per_m2": -9.35, "asymmetry": 0.84, "isotope": "91Zr", "quadrupole_coupling_size_MHz": 39.8, "highest_NQR_line_MHz": 10.8}, "Zr3": {"Vzz_1e21_V_per_m2": -7.58, "asymmetry": 0.48, "isotope": "91Zr", "quadrupole_coupling_size_MHz": 32.2, "highest_NQR_line_MHz": 9.29}, "C": {"Vzz_1e21_V_per_m2": -0.38, "asymmetry": 0.72}, "S1": {"Vzz_1e21_V_per_m2": -0.63, "asymmetry": 0.27, "Vzz_axis": "at 43° to its shortest bond (to Zr)", "isotope": "33S", "quadrupole_coupling_size_MHz": 1.06, "highest_NQR_line_MHz": 0.538}, "S2": {"Vzz_1e21_V_per_m2": 2.52, "asymmetry": 0.29, "Vzz_axis": "at 82° to its shortest bond (to Zr)", "isotope": "33S", "quadrupole_coupling_size_MHz": 4.23, "highest_NQR_line_MHz": 2.14}}}, "structure": {"cell": {"a": 6.067, "b": 6.599, "c": 10.561, "beta": 123.48}, "sites": [["Zr", "4e", 0.0859, 0.195, 0.4351], ["Zr", "4e", 0.2518, 0.6612, 0.4259], ["Zr", "4e", 0.3986, 0.0237, 0.2332], ["C", "2a", 0, 0, 0], ["S", "2d", 0.5, 0, 0.5], ["S", "4e", 0.1822, 0.125, 0.7373]], "relaxed_in": "r²SCAN", "starting_structure": "a calculated one from the Alexandria database"}, "ground_state": {"method": "r²SCAN", "program": "dft", "energy_above_hull_meV_per_atom": 87, "magnetic_order": "none"}, "notes_on_the_results": {"notes": ["By Löwdin's projections, S1's p orbital along the axis of Vzz holds 1.54 electrons, and the two across it 1.52 each on average; S2's p orbital along the axis of Vzz holds 1.49 electrons, and the two across it 1.51 each on average. These counts move charge from anions to cations, so they compare only between sites with like neighbours, and to about 0.03 electron. In our tests an imbalance of under 0.2 electron followed the gradient poorly.", "At Zr1, Zr2, Zr3 and C, a coarser mesh of k-points may change the gradient by up to a quarter, or by 0.04 × 10²¹ V/m² where it is small.", "Where the asymmetry is near 1, Vzz's sign and axis say little."]}, "run_times": {"this_property": ["r²SCAN single point with electric field gradients, 2 runs (20 atoms): 25 s (240 k-points) and 44 s (560 k-points) on 16 vCPUs (Intel Xeon).", "r²SCAN single point (20 atoms, 240 k-points): 35 s on 16 vCPUs (Intel Xeon).", "Together these used 28 vCPU-minutes."]}}